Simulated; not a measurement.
{"formula": "PrOBr", "space_group": "P4/nmm", "property": "point defect", "of": {"defect": "Pr vacancy"}, "method": {"name": "HSE06 supercell at one k-point, with the atoms held where r²SCAN+rVV10 left them after a search in PBEsol, and corrected for its size", "program": "VASP 6.6.1, with our DFT code for the band gap and the permittivities, and pydefect 0.10.1 for the correction", "known_error": "This sort of defect wasn't checked systematically, but donors' levels deeper than 0.1 eV were 0.3 eV from measured ones on average, and anion vacancies' 0.5 eV; it binds localised holes less deeply than our study in r²SCAN, by up to 2 eV in the widest gaps."}, "notes": ["Charges from +3 to −3 were calculated, in a supercell of 48 atoms whose images lie 11.0 Å apart. There, at one mean-value k-point, away from Γ, VASP relaxed 52 defect structures with PBEsol, and then, with r²SCAN+rVV10, the best at each charge that the defect held. A relaxation stops, often at its first step in the second functional, once it is predicted to gain under 4 meV more in the first or 8 meV in the second, and that gain is counted. One that runs out of steps may have up to 50 meV left. The size correction (after Kumagai and Oba) uses a static permittivity of 10.6 to 13.8 by axis.", "The remaining notes are on the crystal's structure and ground state.", "Pr is calculated as trivalent, with its 4f electrons held in the core, so their moment and levels are left out. Its PAW file is pslibrary's, regenerated with an added f projector that was set by agreement with VASP.", "Pr's filled 4f level can really lie above the anions' bands, and narrow the gap greatly.", "The gap in r²SCAN+rVV10 is usually too narrow, unless a real 4f level lies inside it."], "caution": "Some of these results are doubtful; see the notes after them.", "structure": {"origin_choice": 2, "cell": {"a": 4.107, "c": 7.364}, "sites": [["Pr", "2c", 0.25, 0.25, 0.1613], ["O", "2a", 0.75, 0.25, 0], ["Br", "2c", 0.25, 0.25, 0.636]], "relaxed_in": "r²SCAN+rVV10", "starting_structure": "a measured one from the Crystallography Open Database"}, "values": {"host_band_gap_eV": 5.53, "stable_charges": [3, 2, 1, -1, -3], "transition_levels": [{"charges": "+3/+2", "above_valence_band_eV": 0.55, "below_conduction_band_eV": 4.97}, {"charges": "+2/+1", "above_valence_band_eV": 0.7, "below_conduction_band_eV": 4.83}, {"charges": "+1/-1", "above_valence_band_eV": 1.45, "below_conduction_band_eV": 4.08}, {"charges": "-1/-3", "above_valence_band_eV": 1.65, "below_conduction_band_eV": 3.88}]}, "ground_state": {"method": "r²SCAN+rVV10", "program": "our DFT code", "energy_above_hull_meV_per_atom": 0, "magnetic_order_without_4f_moments": "none"}, "notes_on_the_results": {"notes": ["VASP then ran HSE06 on eight of the defect's structures and on the perfect cell, with the atoms held. Those are the states that were stable in r²SCAN or might become so, and the hybrid hasn't tested any other charge. The valence-band top is the perfect cell's highest level, moved by r²SCAN's step from its k-point to the true top, and the gap of 5.5 eV is HSE06's by our DFT code. The 4f electrons of Pr are held in the core, so any band edge, level or trapping that they would bring is left out.", "As the Fermi level rises through the gap, the defect's charge goes from +3 to +2, then +1, then −1, then −3. (+3/+2) lies 0.55 eV above the valence-band top and 4.97 eV below the conduction-band bottom. (+2/+1) lies 0.70 eV above the valence-band top and 4.83 eV below the conduction-band bottom. (+1/−1) lies 1.45 eV above the valence-band top and 4.08 eV below the conduction-band bottom. It takes more than one electron at once (negative U), and there the charge 0 lies 0.18 eV higher. (−1/−3) lies 1.65 eV above the valence-band top and 3.88 eV below the conduction-band bottom. It takes more than one electron at once (negative U), and there the charge −2 lies 0.18 eV higher.", "Counting from the valence-band top, the study from r²SCAN+rVV10's energies, in the same gap, has (+3/+2) at 0.56 eV; (+2/+1) at 1.17 eV; (+1/−2) at 1.48 eV; (−2/−3) at 1.84 eV. That study's energy at a charge of −2 isn't plain r²SCAN's, whose self-interaction tends to spread a carrier. The trapped hole's energy is taken from its orbital, as calculated in the same structure without that carrier.", "At a charge of −3, its 4 nearest O (at first 2.37 Å away) move about 0.25 Å outwards. At a charge of −1, one Br atom nearby moves 2.0 Å towards the site, and then has 1 O at 1.89 Å. At a charge of +1, one Br atom nearby moves 2.8 Å, into the empty site, and then has 2 O at 1.81 Å. At a charge of +2, with one unpaired electron and 90% of the atoms' spin on one Br and four O, one Br atom nearby moves 3.7 Å, into the empty site, and then has 4 O at 1.96 Å. At a charge of +3, one Br atom nearby moves 3.6 Å, into the empty site, and then has 4 O at 1.85 Å.", "At a charge of +1, HSE06 leaves a force of 1.2 eV/Å, net of any in the perfect cell, on an atom, so that state might gain up to some tenths of an eV by relaxing. With self-interaction taken out, the study in r²SCAN traps a hole 1.84 eV from the valence-band top, at a charge of −2. Methods can differ by half an eV or more on such a carrier, even on one structure.", "At a charge of −1 or above, the vacancy's holes can bond the anions around it in many ways. So further starting structures brought those anions together, or moved one towards the empty site. The most promising new structures, if any, were also relaxed in r²SCAN+rVV10, and count where it finds them clearly lower. A still lower one isn't ruled out. A real Pr ion may take a hole itself, and turn tetravalent, so a state or level that has holes on other atoms may not be real.", "At a charge of +2 and +3 it has in effect become Br on Pr's site beside a vacancy of Br. No barrier to that change was calculated, so a plain vacancy may persist, with other levels. Only the nearest neighbours are listed, so longer bonds may be left out.", "The charge +2 is stable by only 0.07 eV, which is within this method's error, so it may not be stable at all. HSE06 often makes so wide a gap too narrow, by a few tenths of an eV or, in the widest, by over 2 eV, so levels may lie further from one edge or both than is given, and one just inside the true gap may be missed."]}, "run_times": {"this_property": ["Our DFT code, r²SCAN single point, 2 runs (6 atoms): 6 s (64 k-points) and 9 s (294 k-points) on 4 vCPUs (AMD EPYC).", "Our DFT code, r²SCAN single point with band energies, 3 runs (6 atoms): from 5 s (144 k-points, bands at 4 k-points) to 8 s (64 k-points, bands at 66 k-points) on 4 vCPUs (AMD EPYC), summing to 20 s.", "Our DFT code, HSE06 single point with band energies (6 atoms, 75 k-points, bands at 3 k-points): 34 s on 16 vCPUs (AMD EPYC).", "Our DFT code, r²SCAN DFPT Γ-point phonons, permittivity and Born charges with their ground state (6 atoms, 64 k-points, 64-point k-mesh for the field's response in a reduced basis, 288-point k-mesh for the sum of the electric susceptibility): 91 s on 4 vCPUs (AMD EPYC).", "pydefect, finite-size charge corrections, 74 runs: 1 to 4 s each on 4 vCPUs, summing to 2.6 min.", "Its runs, timed or not, include those on the perfect crystal, and the semilocal search for the defect's structures."]}}